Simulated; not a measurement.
{"formula": "ErCd", "space_group": "Pm-3m", "property": "Bader charges", "method": {"name": "r²SCAN, with Bader's analysis of the density", "program": "our DFT code", "known_error": "In our tests on ten compounds of lanthanides with 4f in the core, our DFT code's charge on the lanthanide was 0.03 to 0.08 e higher than VASP's, and no other element's differed by more."}, "notes": ["A Bader charge is not an oxidation state: in a salt it's usually smaller, and in an alloy it also counts how the atoms share the space.", "Our own script averages the atoms' charges, and gives any maximum of the density on a bond between two like atoms of a non-metal or metalloid to those atoms.", "Electrons between the atoms, as in an electride, count as an atom's unless the density has a maximum there.", "The remaining notes are on the crystal's structure and ground state.", "Er is calculated as trivalent, with its 4f electrons held in the core, so their moment and levels are left out. Its PAW file is pslibrary's, regenerated with an added f projector that was set by agreement with VASP."], "structure": {"cell": {"a": 3.685}, "sites": [["Er", "1a", 0, 0, 0], ["Cd", "1b", 0.5, 0.5, 0.5]], "relaxed_in": "r²SCAN", "starting_structure": "a calculated one from the Materials Project"}, "values": {"mean_charges_e": {"Er": 1.4, "Cd": -1.4}, "mean_basin_volumes_Å3": {"Er": 18.8, "Cd": 31.2}}, "ground_state": {"method": "r²SCAN", "program": "our DFT code", "energy_above_hull_meV_per_atom": 0, "magnetic_order_without_4f_moments": "none"}, "run_times": {"this_property": ["Our DFT code, r²SCAN single point with Bader charges (2 atoms, 4,394 k-points): 4 s on 4 vCPUs (AMD EPYC)."]}}